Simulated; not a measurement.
{"formula": "RuPt2", "space_group": "Immm", "property": "optical response and colour of a metal", "method": {"name": "r²SCAN", "program": "dft", "known_error": "In our tests on 21 metals, its reflectance near 633 nm missed the measured one by 4 percentage points in the median, but by 19 to 28 in copper, TiN and AuAl₂, and in an earlier test by 38 in VN."}, "notes": ["The spectrum is that of independent particles, without local fields or spin–orbit coupling. The free electrons' damping isn't calculated, but taken as 0.1 eV. The transitions between bands are smeared by 0.1 eV, and their lifetimes, which would smooth peaks and dips, are left out.", "A reflectance is a flat surface's at normal incidence, and the colour is that of its mirror reflection in daylight. They and ε are means over polarisations. The film is free-standing and has that mean ε, and the sunlight is AM1.5G. The sphere is far smaller than the wavelength, and a value for a range is a mean over photon energy.", "These are the figures of the magnetic order that is given, and can change much with that order. The plasma energy and colour can be far off if the moments are false.", "The lowest plasmon is taken as the first energy at which ε₁ rises through zero with an ε₂ under 2, or under 5 if that zero is sharp.", "The remaining notes are on the crystal's structure and ground state.", "The magnetic orders were compared without spin–orbit coupling, which is strong on Ru, and can change which is lowest.", "r²SCAN can give a metal moments that are too large, or that the real one lacks, and can choose the wrong order."], "caution": "The crystal's structure or ground state is in some doubt; see the notes after the results.", "structure": {"cell": {"a": 2.745, "b": 3.907, "c": 8.263}, "sites": [["Ru", "2a", 0, 0, 0], ["Pt", "4i", 0, 0, 0.3362]], "relaxed_in": "r²SCAN", "starting_structure": "a calculated one, made by putting other elements into a structure from the Materials Project or the Crystallography Open Database and relaxing it with the learned potential PET-OMat"}, "values": {"unscreened_plasma_energy_of_free_electrons_eV": 6.89, "least_unscreened_plasma_energy_over_polarisations_eV": 6.53, "polarisation_of_plasmon_and_onset": "along a", "lowest_plasmon_eV": null, "interband_onset_eV": null, "reflectance_percent": {"450 nm": 74, "550 nm": 75, "633 nm": 76, "650 nm": 76}, "permittivity_at_633_nm": {"ε1": -25, "ε2": 35}, "interband_ε2": {"0.5 eV": 141, "0.75 eV": 89, "1 eV": 64, "1.25 eV": 61, "1.5 eV": 55, "2 eV": 34, "3 eV": 15, "5 eV": 5.0}, "plasmonic_quality_−ε1/ε2_at_633_nm": 0.7, "colour_CIELAB": {"L*": 89, "a*": 0, "b*": 0, "C*": 1}, "sunlight_absorbed_by_an_opaque_piece_percent": 23, "daylight_through_a_10_nm_film_percent": 10, "width_of_hyperbolic_range_eV": 0.0, "absorption_of_a_small_sphere_in_water_um2_per_um3": {"400 to 700 nm": 7.7, "700 to 1350 nm": 2.0}, "mean_interband_ε2_from_800_to_2500_nm": 77}, "ground_state": {"method": "r²SCAN", "program": "dft", "energy_above_hull_meV_per_atom": 46, "magnetic_order": "ferromagnetic"}, "notes_on_the_results": {"notes": ["The free electrons' plasma energy is 6.89 eV (7.5 along a, 6.5 along b and 6.6 along c). The plasmon is given for light polarised along a, where the crystal conducts best. That polarisation's ε₁ first rises through zero at 7.80 eV, but with an ε₂ of 3.6 that is too damped to count as a plasmon. With such a loss a zero counts only if its width is under a fifth of its energy, and this one's width is more than that energy. That polarisation has no plasmon up to 24 eV.", "For light polarised along a, the ε₂ of the transitions between bands is already over 1 at 0.3 eV, the lowest energy that is looked at, so no onset is given.", "At 633 nm, depending on the polarisation, it reflects 75% along a, 75% along b and 77% along c, a contrast of 2 points.", "The absorption of a small sphere of it in water has no strong, clear peak between 0.5 and 5 eV, but rises to 91 μm² per μm³ by 5 eV. The sphere's plasmon needs ε₁ near −3.5 and a small ε₂.", "From 7.46 eV to 7.80 eV, ε₁ is negative for one polarisation and positive for another. But to count as hyperbolic it has to be larger in size than ε₂ in both, and no such range is 0.05 eV wide. Within that stretch it comes nearest at 7.54 eV, where ε is −0.11 + 3.4i along a, −0.05 + 3.2i along b and 0.11 + 3.3i along c.", "The remaining notes are on the crystal's structure and ground state.", "Another structure of this formula, one from Alexandria in space group I4/mmm, lies 18 meV per atom below the crystal."]}, "run_times": {"this_property": ["r²SCAN single point with independent-particle optics (3 atoms, 4,608 k-points, 60 bands, k·p interpolation between the k-points, spin-polarised): 2.6 min on 4 vCPUs (AMD EPYC)."]}}